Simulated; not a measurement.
{"formula": "MgCrB4", "space_group": "I-4m2", "property": "magnetic ground state among collinear orders", "method": {"name": "r²SCAN", "program": "dft", "known_error": "On metals of V to Ni other than oxides and halides in our tests, it told rightly whether a magnet has a net moment or is an antiferromagnet in 82 of 96, made strong magnets' net moments 14% too large on average, and gave moments to 13 of 22 that have no magnetic order. Its competing phases and elements may have used any of our builds. Put on one zero, their energies agreed within 0.13 meV per atom in nine of ten, but about one magnetic run in fifty ended in another state."}, "notes": ["The moments are spins alone, and a site's is that within a sphere whose radius is about 0.4 of its atom's shortest bond.", "A label such as B1 counts that element's sites, in the structure's order.", "r²SCAN puts the magnetic metals Cr, Fe and Co too low in energy beside many of their compounds, so one that has been made can seem unstable, most of all where that element is among its competing phases.", "Plain r²SCAN's moments in the antiferromagnetic metals that we tested were about right where the measured ones are large, but 1 to 2 μB too high where those are about 2 μB or less. Plain r²SCAN also gives moments, small or large, to many metals that have no magnetic order."], "caution": "Some of these results are doubtful; see the notes after them.", "structure": {"cell": {"a": 3.076, "c": 10.462}, "sites": [["Mg", "2a", 0, 0, 0], ["Cr", "2c", 0, 0.5, 0.25], ["B", "4e", 0, 0, 0.411], ["B", "4f", 0, 0.5, 0.6691]], "relaxed_in": "r²SCAN", "starting_structure": "a calculated one from the Alexandria database"}, "values": {"magnetic_order": "antiferromagnetic", "kind_of_order_is_decided_in_this_method": true, "net_moment_μB_per_formula_unit": 0.0, "site_moments_μB": {"Cr": [1.43, -1.43], "B1": [0.04, -0.04, 0.0]}, "list_of_orders": [{"order": "spins opposed in all of the Cr–Cr pairs at 3.04 Å, none at 4.30 Å and half at 5.66 Å (1.1 μB on Cr)", "energy_meV_per_magnetic_atom": -43}, {"order": "the ground state's order (spins opposed in half of the Cr–Cr pairs at 3.04 Å, all at 4.30 Å and half at 5.66 Å)", "energy_meV_per_magnetic_atom": -42}, {"order": "spins opposed in 3/4 of the Cr–Cr pairs at 3.04 Å, half at 4.30 Å and half at 5.66 Å", "energy_meV_per_magnetic_atom": -24}, {"order": "spins opposed in half of the Cr–Cr pairs at 3.04 Å, half at 4.30 Å and 3/4 at 5.66 Å", "energy_meV_per_magnetic_atom": -23}, {"order": "no moments", "energy_meV_per_magnetic_atom": 0}]}, "ground_state": {"method": "r²SCAN", "program": "dft", "energy_above_hull_meV_per_atom": 56}, "notes_on_the_results": {"notes": ["By their coarse meshes of k-points, the list's energies can be several meV off.", "The crystal lies 56 meV per atom above another structure of this formula, one from OQMD in space group Pbam.", "Spins are opposed in half of the Cr–Cr pairs at 3.08 Å and in all at 4.35 Å. The spins form alternating (101) layers, 3.0 Å apart.", "This is the lowest state found from 12 collinear starts. The list's distances and energies, per Cr, are from rougher runs with fewer k-points, on the structure relaxed from parallel spins. With the two compared states relaxed and with the full k-points, this state lies 88 meV per Cr below parallel spins. The order that is lowest in the list has no final run to set against this one, so the pattern of the opposed spins is in doubt. The list leaves out further states, from −22 up.", "In its magnetic order, a distortion strains the crystal by up to 0.7%, which is averaged out in the structure that is given."]}}